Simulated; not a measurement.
{"formula": "KAl2Br7", "space_group": "P2_1/c", "property": "band gap", "method": {"name": "HSE06, without phonons or spin–orbit coupling, but for the values that name the coupling", "program": "dft", "known_error": "In our tests on ten ionic halides to which it gave 4 to 6 eV, HSE06 was 1.1 to 2.6 eV narrower than the measured band gap."}, "structure": {"cell": {"a": 10.467, "b": 10.592, "c": 14.295, "beta": 123.27}, "sites": [["K", "4e", 0.1076, 0.1097, 0.3768], ["Al", "4e", 0.172, 0.7135, 0.4562], ["Al", "4e", 0.3951, 0.2083, 0.7938], ["Br", "4e", 0.0337, 0.0811, 0.1225], ["Br", "4e", 0.158, 0.6267, 0.0588], ["Br", "4e", 0.2138, 0.7114, 0.8257], ["Br", "4e", 0.2054, 0.0992, 0.7937], ["Br", "4e", 0.3764, 0.2194, 0.6276], ["Br", "4e", 0.38, 0.5769, 0.5873], ["Br", "4e", 0.4371, 0.1023, 0.3812]], "relaxed_in": "r²SCAN+rVV10", "starting_structure": "a measured one from the Crystallography Open Database"}, "values": {"band_gap_eV": 5.39, "gap_type": "direct", "valence_top_at": "Γ", "conduction_bottom_at": "Γ", "least_direct_gap_eV": 5.39, "band_gap_with_spin_orbit_eV": 5.33}, "ground_state": {"method": "r²SCAN+rVV10", "program": "dft", "energy_above_hull_meV_per_atom": 11, "band_gap_eV": 4.77, "magnetic_order": "none"}, "notes_on_the_results": {"notes": ["The gap with spin–orbit coupling is HSE06's, less the 0.06 eV that the coupling takes from the gap in r²SCAN on this structure."]}, "run_times": {"this_property": ["HSE06 single point with band energies (40 atoms, 4 k-points, bands at 6 k-points): 55 s on 32 vCPUs (AMD EPYC).", "r²SCAN single point, 2 runs (40 atoms): 12 s (12 k-points) and 19 s (36 k-points) on 16 vCPUs (AMD EPYC).", "r²SCAN single point with band energies, 2 runs (40 atoms, 12 k-points): 13 s (bands at 5 k-points) and 41 s (bands at 32 k-points) on 16 vCPUs (AMD EPYC).", "r²SCAN+SOC single point with band energies (40 atoms, 12 k-points, with a search for the band edges over many further k-points): 64 s on 16 vCPUs (AMD EPYC).", "Together these used 69 vCPU-minutes.", "Of these, the runs added for a study of the band edges with spin–orbit coupling (methods run: r²SCAN, r²SCAN+SOC) used 40 vCPU-minutes.", "A calculation may also rest on runs that weren't added for it."]}}